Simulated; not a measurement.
{"film": "Rh", "face": "Rh(111)", "precursor": "Rh(CH2CHCH2)3", "co_reactants": ["NH3"], "about": "A calculated cycle of thermal atomic layer deposition (ALD), in growth on one face of the film itself, so it says nothing of nucleation on another material. Its values are calculated, and use a measurement only where they say so. The precursor and the process may never have been tried, and volatility wasn't calculated. * marks an adsorbed species, (g) a gas and (s) a solid. Formulas show which atoms are joined, and no multiple bonds.", "caveat": "In rev-vdW-DF2's tests of this slab with Cl, CO and an adatom, a finer k-mesh than the energies' moved an energy of adsorption by up to 0.01 eV (0.6%), a wider cell (where the site was the same) by 0.04 eV (2.1%), and more held layers by 0.06 eV (3.0%), where the percentages are of those energies' mean size. The clean slab has no moment in rev-vdW-DF2, but r²SCAN+rVV10 has a magnetic state that is 3 meV an atom lower, which isn't used.", "series": ["Thermal ALD on Rh(111) with NH3, in which the metal's precursor changes", "Thermal ALD on Rh(111) from Rh(CH2CHCH2)3, in which the co-reactant changes", "Thermal ALD from Rh(CH2CHCH2)3 and NH3, in which the film or its face changes"], "conditions": "Rh(CH2CHCH2)3 at 10 Pa for 2 s, then NH3 at 100 Pa for 10 s, each followed by 5 s in vacuum.", "method": {"slab": "The slab was cut from the crystal at rev-vdW-DF2's lattice (a = 3.811 Å), and is 6.6 Å thick, with its lowest 50% of atoms held.", "dft": "Plane-wave PAW DFT in our DFT code. Each adsorbed fragment and each step was calculated alone on a slab about 11 to 14 Å wide. Learned potentials proposed poses and paths, and rev-vdW-DF2 gave the structures and the adsorbates' harmonic vibrations. r²SCAN+rVV10, optB88-vdW and RPBE are single points on those. optB88-vdW is close kin to rev-vdW-DF2, so their agreement shows little. RPBE has no dispersion, and can leave a molecule unbound on those structures, which acts as a false barrier to its landing, so its kinetics means little for bulky precursors.", "network": "The steps were listed by rule: the loss of each ligand, the scissions of small fragments, chosen transfers of H and of ligands, and the ways to volatile products. A step outside that list may be faster. A metal complex or silane that any of our cycles doses is taken only in the pose in which it lands, even where a step makes it on the face. Some have a form that is lower by 0.2 to about 2 eV, so such a step can be far too slow. A larger ligand breaks down only by the one or two routes that a rough search with the learned potential PET-MAD found easiest, and takes H in one order. That choice matters: for one Ru precursor, adding other cycles' carbon fragments cut the growth 7 to 600 times, and the precursor's own deposition thousands of times.", "rates": "Harmonic transition-state theory, on the adsorbates' own modes less a saddle's lowest, with those under 50 cm⁻¹ raised to that, and ideal gases with their full entropy. There's no tunnelling, and equivalent paths count once. Diffusion and a molecule's landing in its adsorbed state are assumed to have no barrier. An atom joins or leaves a solid, with no barrier, as a bare adatom. On a flat face a lone one usually lies well above the solid, so the last ligand may leave more easily at a real step or island. A metal atom can also do so with one of the face's O, as at a kink, and in a further run with one halogen. Either can give etching, which may or may not be real. Where DFT's layers of a compound film's own elements, or of Al or Zn, gather into islands, atoms also pass straight between those and the solids, which can speed etching as well as growth, though a step's values are a lone adatom's. Other atoms first have to leave theirs.", "simulation": "Our own mean-field rate equations, with 15 sites a nm² and nothing fitted to measurements, ran from the clean face for up to 100 cycles. Residues can go on building up for thousands, so even a growth that isn't marked as still changing may later fall, or stop. By-products never return, one with a metal, Si or B but no C or H leaves no faster than its vapour pressure in that functional allows (where it isn't also a reactant, and the calculated solids and 100 Pa of O2 can make it up; RPBE's is often many powers of ten above the others', and can give false etching), and the face keeps its structure. In a cycle, residues stay on top and block the face, and a solid that their chemical potentials favour is only noted. The precursor was also run by itself, on the steps that all its cycles on this face share, and once more with its metal's carbides, nitrides, oxides and phosphides free to grow and one atomic layer of the film within reach. Any carbon of its own can also become graphite, with no barrier, in a third such run, and in no other. In those three its own O, and its N except on a nitride, are crowded as its other fragments are. No other solid has a surface of its own, so the model can miss the growth of an oxide that ends a real window. The cycles ended sooner only where they repeated exactly, or were very slow to integrate. Any others are marked as still changing if their deposit varied by over 5% plus 0.005 atoms a nm² in the last 30, unless they swing. A swing's mean can depend on the time steps. Bare foreign adatoms that are under 1e-20 a site name no solid, unless the face also holds islands of them, or bare carbon chains.", "crowding": "A fragment's binding weakens as in DFT's layers of it, or of one with the same two or more atoms other than H, and steeply beyond the densest, which a small cell can make too sharp for a large ligand. Any other, and NH3, is raised by the layer's spreading pressure times its van der Waals footprint, and if it's volatile by at most its binding. Any attraction in DFT's layers is left out, unless single atoms gather into islands. A gas with a calculated vapour pressure counts as volatile above 1e-4 Pa, a sharp switch that can itself start or stop the growth. Only this cycle's own layers lend their curves, so another cycle on this face may crowd the same fragment differently. A molecule that may lie on top of the layer takes almost no room, so one that evaporates slowly can pile up past a layer. A metal complex's saddle is raised as its reactants are, and any other by the mean of its two sides. There are no hydrogen bonds between unlike species, so NH3 and H2O are hindered too much. In 5678 of our rev-vdW-DF2 calculations of a fragment or a saddle in a layer of another, made after this rule was chosen, the mean rise was 0.52 eV, and 0.80 eV by this rule, whose mean error was 0.50 eV (77% of the rises' mean size). 40% of those layers were of O, CO, Cl or F, and 75% on pure metals. A full layer can jam, since a step's products need their whole size in it, which can give a false lack of growth. Growth can be very sensitive to those sizes: making one residue 7% smaller cut one cycle's a hundredfold, and giving fragments that differ only in H their own sizes, in place of one, moved some onsets by over 200 K, in several functionals alike. The model also assumes that H crowds only H, that bare metal atoms crowd only each other, that a co-reactant's own O, N, halogen, Si, B, Al or Zn species crowd only each other (but for O beside a halide or oxide precursor), and that all the rest crowd each other. In DFT's layers those groups do crowd each other. The assumption stands in for a real layer's defects and for reactions on top of it, so the groups' amounts can add up to more than a real face holds. One further run has a single group. Where a layer was calculated in two cells, and its lone fragment binds more strongly in the wider one than in the narrower, that gain is left out, as is any smaller repulsion."}, "checks_against_measurements": ["This model missed our pass mark against published processes (70% of each outcome right, and temperatures within 50 K, better than guessing their median and 75% in order). So did an earlier version, whose cases guided its changes. It ran at its own doses, on flat faces, and is fitted to no case, but wasn't built blind to any. Growth counted, self-limited or not, at any temperature that the paper tried, unless one foreign solid stayed favoured. The figures are rev-vdW-DF2's. Its new cases are too few for a pass. Of 6 processes that grew the metal, it grew it in 3, but all of those are just old cases with one more dose. In 6 that grew an oxide or a nitride, it grew no metal, but nothing else either. For 7 precursors, its temperatures of decomposition were a mean 219 K from the published ones (42% of the absolute temperature; +162 K with its sign), or 120 K (23%; +40 K) if their carbon can become graphite, against 85 K for guessing their median. Many of the published ones are only upper bounds, and one is disputed. On the old cases, which are no test of the changes, it grew the metal in 19 of the 24 that did (RPBE in 4, and rev-vdW-DF2 in 2 if every adsorbate crowds every other), and wrongly in 3 of the 11 that didn't. It was off by 78 K (16%; +58 K) in 18 lowest reported temperatures of growth, against 47 K for guessing, and by 267 K (50%; +255 K) in 8 of decomposition, or 126 K (24%; +37 K) with graphite, against 86 K. Temperatures outside 50 to 650 °C count as those ends, and without graphite 9 of the 15 precursors didn't decompose below 650 °C. Most of the processes that grew the metal burn the ligands of Ru, Rh or Ir, and none confirms the model's growth from a chloride, or of a silicide or an aluminide.", "Against the tabulated enthalpies of 26 whole reactions of 12 precursors (halides, carbonyls and RuO₄), for each molecule of precursor, the mean absolute error was 1.57 eV (47% of the mean size) in rev-vdW-DF2, 1.59 (47%) in r²SCAN+rVV10, 1.94 (57%) in optB88-vdW and 1.76 (52%) in RPBE. Every one was too far uphill in every method, so the methods' spread doesn't show this error. VASP repeated three of them in all but RPBE, and was a further 0.05 to 0.36 eV uphill (2% to 13% of the error). In rev-vdW-DF2, 93 differences between them of over 0.3 eV (5.1 on average) were 15% off, and 95% had the right sign. So rev-vdW-DF2 missed our pass mark (0.5 eV and 15%). For 3 that burn two precursors' ligands, the mean absolute error was 5.53 eV (8.9% of the mean size) in rev-vdW-DF2, 4.46 (7.1%) in r²SCAN+rVV10, 5.67 (9.1%) in optB88-vdW and 4.88 (7.8%) in RPBE. So rev-vdW-DF2 missed our pass mark (the same).", "Against 15 barriers of small molecules on Ru, Rh, Ir and NiAl, derived from measurements (three are those of functionals that match molecular beams, one of them RPBE), the mean absolute error was 0.41 eV (46% of the mean size) in rev-vdW-DF2, 0.50 (55%) in r²SCAN+rVV10, 0.35 (39%) in optB88-vdW and 0.16 (18%) in RPBE. On average rev-vdW-DF2 put the 7 from the gas 0.56 eV (77%) too low, the 5 splittings on the surface 0.29 eV (31%) too low and the 3 recombinations 0.28 eV (22%) too high. In rev-vdW-DF2, 29 differences between them of over 0.2 eV (0.87 on average) were 58% off, and 86% had the right sign. So rev-vdW-DF2 missed our pass mark (0.2 eV and 25%, with differences under 50% off and 85% right in sign). RPBE met it. Trends between faces are barely tested. No measured case had a halogen, a precursor or a large ligand, or was on Mo or a silicide.", "Against 9 binding energies of H, O and small molecules on Ru, Rh and Ir, derived from measurements, the mean absolute error was 0.33 eV (29% of the mean size) in rev-vdW-DF2, 0.49 (43%) in r²SCAN+rVV10, 0.33 (29%) in optB88-vdW and 0.29 (25%) in RPBE. In rev-vdW-DF2, all of them were too strong. RPBE's error is mostly that of NH₃ and two alkanes, which it binds too weakly or not at all. In rev-vdW-DF2, 7 differences between them of over 0.2 eV (0.61 on average) were 25% off, and 100% had the right sign. So rev-vdW-DF2 missed our pass mark (0.2 eV and 25%, with differences under 50% off and 85% right in sign). Trends between faces are barely tested. No measured case had a halogen, a precursor or a large ligand, or was on Mo or a compound."], "this_network": {"fragments": 44, "steps": {"with a saddle": 67, "with an estimated top": 1}, "layers": 12}, "how_steps_are_given": "Each functional's list is the reaction energy and the barrier (electronic, in eV), and log10 of the rate constant per second at 200, 300 and 400 °C. All are for the bare face, and count from reactants that lie apart, so crowding changes them. A rate is the constant times each reactant's coverage, and a landing's is for one site at its dose's pressure. The bonds and the prefactor are rev-vdW-DF2's, and the prefactor goes with the electronic barrier at 300 °C. The lists of fastest steps rank only scissions, chosen transfers and desorption, and not additions or most other reverse steps, which may be faster.", "cycle": {"simulation": "rev-vdW-DF2's at 375 °C", "outcome": "self-limited growth", "its last cycle's balance for each Rh atom, to two figures, without traces but with side reactions, which an endless supply of gas can make huge": "Rh(CH2CHCH2)3(g) + 9.5 NH3(g) → Rh(s) + 0.55 C2H2(g) + 7.9 HCN(g) + 17 H2(g) + 0.82 N2(g)", "route": "One closed route along that cycle's net flows, for one unit of Rh. Others run beside it, so its net reaction needn't be the balance.", "net": {"reaction": "Rh(CH2CHCH2)3(g) + 9 NH3(g) → Rh(s) + 9 HCN(g) + 33/2 H2(g)", "electronic energy, and free energy at 200, 300 and 400 °C with each gas at 1 bar, in eV": {"rev-vdW-DF2": [18.46, 5.01, 2.97, 0.9], "r²SCAN+rVV10": [20.78, 7.33, 5.29, 3.22], "optB88-vdW": [17.51, 4.06, 2.02, -0.05], "RPBE": [17.31, 3.86, 1.82, -0.25]}, "agreement": "The functionals agree on the sign at 300 °C, where they differ by up to 3.47 eV, or 115% of its mean size.", "by_other_methods": {"about": "Enthalpy at 298 K, partly from measurement. The gases and the solid's free atoms are in each method, in Gaussians, with rev-vdW-DF2's vibrations. The atoms condense by their elements' measured enthalpies of sublimation (CRC Handbook, 2000), and a compound forms from its elements in rev-vdW-DF2. It has no spin–orbit coupling, whose lowering of a heavy atom would put deposition further downhill. No rate or simulation uses it. Against the tabulated enthalpies of 12 reductions of gaseous halides and oxides by H₂, the mean absolute error was 0.46 eV (20% of the mean size) in ωB97M-V, 0.55 (23%) in ωB97M(2) and 0.35 (15%) in CCSD(T). So ωB97M-V missed our pass mark (0.5 eV and 15%). On the 26 reactions by which the slabs' methods were checked, the mean absolute error was 0.72 eV (21% of the mean size) in ωB97M-V, 0.85 (25%) in ωB97M(2) and 0.32 (9.4%) in CCSD(T). On the 3 that burn ligands, the mean absolute error was 1.68 eV (2.7% of the mean size) in ωB97M-V, 1.68 (2.7%) in ωB97M(2) and 0.32 (2.1%) in CCSD(T) (on the 1 that gave a value). No scored case had Rh or Ir.", "enthalpy_at_25_°C_eV": {"CCSD(T)": 14.01, "ωB97M-V": 14.8, "ωB97M(2)": 14.71}}}, "doses": [{"dose": "Rh(CH2CHCH2)3", "sum": "Rh(CH2CHCH2)3(g) → Rh(s) + 3 CCHC* + 6 H2(g)", "steps": [{"step": "Rh(CH2CHCH2)3(g) → Rh(CH2CHCH2)3*", "rev-vdW-DF2": [-2.86, 0.0, 3.7, 3.7, 3.7], "r²SCAN+rVV10": [-3.39, 0.0, 3.7, 3.7, 3.7], "optB88-vdW": [-2.84, 0.0, 3.7, 3.7, 3.7], "RPBE": [-0.22, 0.0, 0.7, 0.2, -0.1]}, {"step": "Rh(CH2CHCH2)3* → Rh(CH2CHCH2)2* + CH2CHCH2*", "rev-vdW-DF2": [-0.93, 0.0, 13.0, 13.1, 13.1], "r²SCAN+rVV10": [-1.04, 0.0, 13.0, 13.1, 13.1], "optB88-vdW": [-0.96, 0.02, 13.0, 13.1, 13.1], "RPBE": [-1.23, 0.0, 13.0, 13.1, 13.1], "bonds_at_the_saddle": "Rh–C 2.63 Å", "log10_prefactor": 13.1}, {"step": "Rh(CH2CHCH2)2* → Rh(CH2CHCH2)(CH2CHCH)* + H*", "rev-vdW-DF2": [-0.5, 0.34, 9.9, 10.4, 10.7], "r²SCAN+rVV10": [-0.62, 0.27, 10.7, 11.0, 11.3], "optB88-vdW": [-0.41, 0.45, 8.8, 9.4, 9.9], "RPBE": [-0.34, 0.49, 8.4, 9.1, 9.6], "bonds_at_the_saddle": "C–H 1.39 Å", "log10_prefactor": 13.4}, {"step": "Rh(CH2CHCH2)(CH2CHCH)* → Rh(CH2CHCH2)* + CH2CHCH*", "rev-vdW-DF2": [0.38, 0.4, 9.1, 9.8, 10.4], "r²SCAN+rVV10": [0.45, 0.46, 8.5, 9.4, 10.0], "optB88-vdW": [0.4, 0.43, 8.8, 9.6, 10.2], "RPBE": [0.1, 0.2, 11.3, 11.6, 11.9], "bonds_at_the_saddle": "Rh–C 3.12 Å", "log10_prefactor": 13.4}, {"step": "Rh(CH2CHCH2)* → Rh* + CH2CHCH2*", "rev-vdW-DF2": [0.16, 0.38, 8.5, 9.1, 9.5], "r²SCAN+rVV10": [0.1, 0.34, 9.0, 9.5, 9.8], "optB88-vdW": [0.17, 0.41, 8.1, 8.8, 9.2], "RPBE": [0.56, 0.82, 3.8, 5.2, 6.2], "bonds_at_the_saddle": "Rh–C 2.18 Å", "log10_prefactor": 12.4}, {"step": "CH2CHCH2* → CH2CHCH* + H*", "times": "2", "rev-vdW-DF2": [0.06, 0.53, 8.2, 9.0, 9.5], "r²SCAN+rVV10": [0.0, 0.5, 8.6, 9.3, 9.8], "optB88-vdW": [0.17, 0.66, 6.9, 7.9, 8.6], "RPBE": [0.19, 0.68, 6.7, 7.7, 8.4], "bonds_at_the_saddle": "C–H 1.60 Å", "log10_prefactor": 13.7}, {"step": "CH2CHCH* → CH2CHC* + H*", "times": "3", "rev-vdW-DF2": [-0.22, 0.32, 10.7, 11.1, 11.4], "r²SCAN+rVV10": [-0.28, 0.3, 10.9, 11.3, 11.5], "optB88-vdW": [-0.15, 0.4, 9.9, 10.4, 10.8], "RPBE": [-0.17, 0.38, 10.1, 10.6, 11.0], "bonds_at_the_saddle": "C–H 1.57 Å", "log10_prefactor": 13.9}, {"step": "CH2CHC* → CHCHC* + H*", "times": "3", "rev-vdW-DF2": [0.02, 0.55, 8.4, 9.2, 9.8], "r²SCAN+rVV10": [-0.09, 0.49, 9.1, 9.8, 10.3], "optB88-vdW": [0.13, 0.66, 7.2, 8.2, 9.0], "RPBE": [0.15, 0.68, 7.0, 8.1, 8.9], "bonds_at_the_saddle": "C–H 1.58 Å", "log10_prefactor": 14.1}, {"step": "CHCHC* → CCHC* + H*", "times": "3", "rev-vdW-DF2": [0.23, 0.75, 6.4, 7.6, 8.4], "r²SCAN+rVV10": [0.19, 0.75, 6.4, 7.6, 8.4], "optB88-vdW": [0.32, 0.84, 5.5, 6.8, 7.8], "RPBE": [0.29, 0.81, 5.8, 7.1, 8.0], "bonds_at_the_saddle": "C–H 1.63 Å", "log10_prefactor": 14.2}, {"step": "2 H* → H2*, with no saddle by assumption", "times": "6", "note": "Many starts of H2* fell apart as they relaxed on the learned potential PET-MAD, so the simulation lets it split and rejoin with no saddle, beside any path that has one. DFT didn't test that.", "reaction_energy_eV": {"rev-vdW-DF2": 0.57, "r²SCAN+rVV10": 0.62, "optB88-vdW": 0.53, "RPBE": 0.53}}, {"step": "H2* → H2(g)", "times": "6", "rev-vdW-DF2": [0.47, 0.47, 9.4, 10.2, 10.7], "r²SCAN+rVV10": [0.65, 0.65, 7.4, 8.6, 9.3], "optB88-vdW": [0.39, 0.39, 10.3, 10.9, 11.3], "RPBE": [0.22, 0.22, 12.0, 12.3, 12.6], "log10_prefactor": 14.3}, {"step": "Rh* → Rh(s)", "reaction_energy_eV": {"rev-vdW-DF2": -1.55, "r²SCAN+rVV10": -1.62, "optB88-vdW": -1.47, "RPBE": -1.36}}]}, {"dose": "NH3", "sum": "3 CCHC* + 9 NH3(g) → 9 HCN(g) + 21/2 H2(g)", "steps": [{"step": "CCHC* → CHC* + C*", "times": "3", "rev-vdW-DF2": [-0.02, 1.13, 2.1, 4.2, 5.6], "r²SCAN+rVV10": [-0.18, 1.13, 2.2, 4.2, 5.6], "optB88-vdW": [0.04, 1.13, 2.2, 4.2, 5.6], "RPBE": [0.07, 1.18, 1.6, 3.7, 5.2], "bonds_at_the_saddle": "C–C 2.15 Å", "log10_prefactor": 14.1}, {"step": "NH3(g) → NH3*", "times": "9", "rev-vdW-DF2": [-1.14, 0.0, 5.3, 5.2, 5.2], "r²SCAN+rVV10": [-1.26, 0.0, 5.3, 5.2, 5.2], "optB88-vdW": [-1.13, 0.0, 5.3, 5.2, 5.2], "RPBE": [-0.59, 0.0, 5.3, 5.2, 5.2]}, {"step": "CHC* → CH* + C*", "times": "3", "rev-vdW-DF2": [-0.45, 0.87, 3.6, 5.2, 6.3], "r²SCAN+rVV10": [-0.57, 0.85, 3.9, 5.4, 6.5], "optB88-vdW": [-0.45, 0.86, 3.7, 5.2, 6.3], "RPBE": [-0.42, 0.87, 3.6, 5.1, 6.3], "bonds_at_the_saddle": "C–C 2.29 Å", "log10_prefactor": 12.8}, {"step": "CH* → C* + H*", "times": "3", "rev-vdW-DF2": [0.28, 1.03, 3.5, 5.2, 6.4], "r²SCAN+rVV10": [0.17, 0.98, 3.9, 5.6, 6.8], "optB88-vdW": [0.35, 1.09, 2.8, 4.6, 5.9], "RPBE": [0.37, 1.1, 2.7, 4.5, 5.9], "bonds_at_the_saddle": "C–H 1.61 Å", "log10_prefactor": 14.2}, {"step": "NH3* + N* → NH2* + NH*", "times": "9", "rev-vdW-DF2": [0.05, 1.18, 1.1, 3.0, 4.3], "r²SCAN+rVV10": [0.06, 1.26, 0.1, 2.2, 3.7], "optB88-vdW": [0.04, 1.16, 1.2, 3.1, 4.4], "RPBE": [0.16, 1.21, 0.7, 2.6, 4.0], "bonds_at_the_saddle": "N–H 1.15 Å, N–H 1.61 Å", "log10_prefactor": 13.3}, {"step": "NH2* → NH* + H*", "times": "9", "rev-vdW-DF2": [-0.28, 0.91, 5.2, 6.6, 7.6], "r²SCAN+rVV10": [-0.34, 0.91, 5.1, 6.5, 7.6], "optB88-vdW": [-0.22, 0.98, 4.4, 6.0, 7.1], "RPBE": [-0.19, 1.01, 4.0, 5.7, 6.8], "bonds_at_the_saddle": "N–H 1.41 Å", "log10_prefactor": 14.6}, {"step": "NH* → H* + N*", "times": "18", "rev-vdW-DF2": [0.08, 1.17, 2.4, 4.3, 5.7], "r²SCAN+rVV10": [-0.01, 1.18, 2.2, 4.2, 5.6], "optB88-vdW": [0.15, 1.23, 1.8, 3.8, 5.3], "RPBE": [0.13, 1.2, 2.0, 4.0, 5.4], "bonds_at_the_saddle": "N–H 1.46 Å", "log10_prefactor": 14.6}, {"step": "C* + N* → CN*", "times": "9", "rev-vdW-DF2": [0.47, 1.88, -6.2, -2.8, -0.4], "r²SCAN+rVV10": [0.58, 2.05, -8.1, -4.3, -1.6], "optB88-vdW": [0.36, 1.87, -6.2, -2.8, -0.3], "RPBE": [0.3, 1.81, -5.5, -2.2, 0.2], "bonds_at_the_saddle": "C–N 1.84 Å", "log10_prefactor": 13.7}, {"step": "CN* + H* → HCN*", "times": "9", "rev-vdW-DF2": [-0.02, 0.82, 4.6, 6.1, 7.2], "r²SCAN+rVV10": [0.11, 0.87, 4.0, 5.6, 6.8], "optB88-vdW": [-0.05, 0.84, 4.4, 5.9, 7.0], "RPBE": [-0.04, 0.81, 4.6, 6.1, 7.2], "bonds_at_the_saddle": "C–H 1.44 Å", "log10_prefactor": 13.3}, {"step": "HCN* → HCN(g)", "times": "9", "rev-vdW-DF2": [1.53, 1.53, 0.9, 3.6, 5.5], "r²SCAN+rVV10": [1.79, 1.79, -1.9, 1.4, 3.6], "optB88-vdW": [1.42, 1.42, 2.1, 4.7, 6.4], "RPBE": [0.79, 0.79, 8.8, 10.2, 11.1], "log10_prefactor": 17.1}, {"step": "2 H* → H2*, with no saddle by assumption", "times": "21/2", "values": "as above"}, {"step": "H2* → H2(g)", "times": "21/2", "values": "as above"}]}]}, "competing_reactions": {"fastest_steps_of_each_reactant_and_ligand": {"Rh(CH2CHCH2)3*": [{"step": "Rh(CH2CHCH2)3* → Rh(CH2CHCH2)2* + CH2CHCH2*", "values": "as above"}, {"step": "Rh(CH2CHCH2)3* → Rh(CH2CHCH2)2(CH2CHCH)* + H*", "rev-vdW-DF2": [-0.78, 0.2, 11.9, 12.2, 12.3], "r²SCAN+rVV10": [-0.87, 0.2, 11.9, 12.1, 12.3], "optB88-vdW": [-0.7, 0.23, 11.5, 11.8, 12.0], "RPBE": [-0.73, 0.22, 11.7, 12.0, 12.2], "bonds_at_the_saddle": "C–H 1.56 Å", "log10_prefactor": 13.9}, {"step": "Rh(CH2CHCH2)3* + H* → Rh(CH2CHCH2)2* + CH3CHCH2*", "note": "Its top isn't a converged saddle, but is held where a learned potential's was.", "rev-vdW-DF2": [-0.54, 0.28, 11.2, 11.8, 12.2], "r²SCAN+rVV10": [-0.57, 0.31, 10.8, 11.5, 12.0], "optB88-vdW": [-0.65, 0.24, 11.6, 12.2, 12.6], "RPBE": [-1.05, 0.05, 13.0, 13.1, 13.1], "log10_prefactor": 14.3}, {"step": "Rh(CH2CHCH2)3* → Rh(CH2CHCH2)3(g)", "rev-vdW-DF2": [2.86, 2.86, -12.1, -6.6, -2.8], "r²SCAN+rVV10": [3.39, 3.39, -17.6, -11.2, -6.8], "optB88-vdW": [2.84, 2.84, -11.9, -6.5, -2.7], "RPBE": [0.22, 0.22, 13.0, 13.1, 13.1], "log10_prefactor": 18.5}], "NH3*": [{"step": "NH3* → NH3(g)", "rev-vdW-DF2": [1.14, 1.14, 4.3, 6.2, 7.5], "r²SCAN+rVV10": [1.26, 1.26, 3.0, 5.1, 6.5], "optB88-vdW": [1.13, 1.13, 4.4, 6.2, 7.5], "RPBE": [0.59, 0.59, 10.1, 11.0, 11.6], "log10_prefactor": 16.2}, {"step": "NH3* + NH* → 2 NH2*", "rev-vdW-DF2": [0.42, 1.15, 1.4, 3.3, 4.6], "r²SCAN+rVV10": [0.39, 1.19, 1.0, 2.9, 4.3], "optB88-vdW": [0.41, 1.15, 1.4, 3.3, 4.6], "RPBE": [0.48, 1.18, 1.1, 3.1, 4.4], "bonds_at_the_saddle": "N–H 1.21 Å, H–N 1.38 Å", "log10_prefactor": 13.4}, {"step": "NH3* + N* → NH2* + NH*", "values": "as above"}, {"step": "NH3* → NH2* + H*", "rev-vdW-DF2": [0.13, 1.37, -0.7, 1.6, 3.2], "r²SCAN+rVV10": [0.05, 1.38, -0.8, 1.5, 3.1], "optB88-vdW": [0.19, 1.42, -1.3, 1.1, 2.7], "RPBE": [0.29, 1.52, -2.3, 0.2, 2.0], "bonds_at_the_saddle": "N–H 1.43 Å", "log10_prefactor": 13.6}], "CH2CHCH2*": [{"step": "CH2CHCH2* → CH2CHCH* + H*", "values": "as above"}]}, "the_precursor_alone": {"about": "One dose and purge of the precursor on the clean face at 400 °C, in rev-vdW-DF2's simulation.", "gases_given_off_less_taken_up_per_nm2": {"H2(g)": 9.4, "C2H2(g)": 1.9, "Rh(CH2CHCH2)3(g)": -1.7}, "left_on_each_nm2": {"CCHC*": 3.6, "C2*": 0.53, "C*": 0.11}, "one_of_its_routes": "Rh(CH2CHCH2)3(g) → Rh(s) + 3 CCHC* + 6 H2(g)", "steps": [{"step": "Rh(CH2CHCH2)3(g) → Rh(CH2CHCH2)3*", "values": "as above"}, {"step": "Rh(CH2CHCH2)3* → Rh(CH2CHCH2)2* + CH2CHCH2*", "values": "as above"}, {"step": "Rh(CH2CHCH2)2* → Rh(CH2CHCH2)(CH2CHCH)* + H*", "values": "as above"}, {"step": "Rh(CH2CHCH2)(CH2CHCH)* → Rh(CH2CHCH2)* + CH2CHCH*", "values": "as above"}, {"step": "Rh(CH2CHCH2)* → Rh* + CH2CHCH2*", "values": "as above"}, {"step": "CH2CHCH2* → CH2CHCH* + H*", "times": "2", "values": "as above"}, {"step": "CH2CHCH* → CH2CHC* + H*", "times": "3", "values": "as above"}, {"step": "CH2CHC* → CHCHC* + H*", "times": "3", "values": "as above"}, {"step": "CHCHC* → CCHC* + H*", "times": "3", "values": "as above"}, {"step": "2 H* → H2*, with no saddle by assumption", "times": "6", "values": "as above"}, {"step": "H2* → H2(g)", "times": "6", "values": "as above"}, {"step": "Rh* → Rh(s)", "values": "as above"}]}, "by_thermodynamics": {"about": "Each reactant's most favourable overall reaction by itself or with the film, whatever its rate, among the calculated solids and this network's gases, by rev-vdW-DF2's free energy at 300 °C.", "Rh(CH2CHCH2)3": {"reaction": "Rh(CH2CHCH2)3(g) → Rh(s) + 21/4 C(s) + 15/4 CH4(g)", "electronic energy, and free energy at 200, 300 and 400 °C with each gas at 1 bar, in eV": {"rev-vdW-DF2": [-5.27, -6.95, -7.27, -7.58], "r²SCAN+rVV10": [-5.4, -7.09, -7.41, -7.71], "optB88-vdW": [-5.31, -6.99, -7.31, -7.62], "RPBE": [-4.77, -6.46, -6.78, -7.08]}, "agreement": "The functionals agree on the sign at 300 °C, where they differ by up to 0.63 eV, or 9% of its mean size."}, "NH3": {"reaction": "NH3(g) → 3/2 H2(g) + 1/2 N2(g)", "electronic energy, and free energy at 200, 300 and 400 °C with each gas at 1 bar, in eV": {"rev-vdW-DF2": [0.84, -0.01, -0.12, -0.24], "r²SCAN+rVV10": [0.99, 0.14, 0.03, -0.09], "optB88-vdW": [0.77, -0.08, -0.19, -0.31], "RPBE": [0.8, -0.05, -0.16, -0.28]}, "agreement": "The functionals disagree on the sign at 300 °C, where they differ by up to 0.22 eV, or 176% of its mean size."}}, "decomposition_in_the_gas": {"method": "Single points in Gaussian bases in our DFT code, on PBE0-D3(BJ) structures, for the single steps that a search with the learned potential OrbMol-v2 found likeliest. Saddles have transition-state theory's rates, and bonds that break without one a ceiling, from rejoining at every collision. The rates are for 10 Pa of the vapour in 100 Pa of N2, and are forward ones alone, so less is lost where the products rejoin. Surfaces, chains and routes of several steps aren't counted, and can be far faster. Against 5 measured rates of silanes' and aluminium alkyls' eliminations at high pressure, the rates were off by a mean factor of 18.1 in ωB97M-V, 19.8 in PBE0-D3(BJ) and 86.0 in r²SCAN-D4. As free-energy barriers, in ωB97M-V, 8 differences between them of over 0.2 eV (0.68 on average) were 29% off, and 100% had the right sign. So ωB97M-V missed our pass mark (tenfold, with differences under 50% off and 85% right in sign). No transition metal's rate was checked, nor the slowing at low pressure. These rates aren't in the simulation.", "Rh(CH2CHCH2)3": {"fastest_at_400_°C": "Rh(CH2CHCH2)3 → Rh(CH2CHCH2)2 + CH2CHCH2", "doubts": ["Some of these results are doubtful; see the notes after them."], "log10 of a ceiling on the calculated channels' forward rate per second at 200, 300 and 400 °C": {"ωB97M-V": [-1.8, 1.6, 3.9], "PBE0-D3(BJ)": [-2.3, 1.6, 4.2], "r²SCAN-D4": [-3.0, 1.0, 3.7], "ωB97M(2)": [-7.4, -2.7, 0.6], "CCSD(T)": [-5.3, -1.0, 2.1]}, "notes_on_the_results": {"doubts": ["The total lacks Rh(CH2CHCH2)3 → RhH(CH2CHCH2)2 + CH2CCH2, which has no rate but may be faster.", "ωB97M-V's energy of Rh(CH2CHCH2)3 → Rh(CH2CHCH2)2 + CH2CHCH2 is 34 kJ/mol below CCSD(T)'s 261 (both electronic), so the main value is unsure.", "The energy of Rh(CH2CHCH2)3 → Rh(CH2CHCH2)2 + CH2CHCH2 by ωB97M(2) lies 51 kJ/mol outside the other functionals' 221 to 227 (all electronic). Either side may be wrong."]}}, "NH3": {"fastest_at_400_°C": "NH3 → NH2 + H", "log10 of a ceiling on the calculated channels' forward rate per second at 200, 300 and 400 °C": {"ωB97M-V": [-38.2, -29.6, -23.6], "PBE0-D3(BJ)": [-36.8, -28.6, -22.7], "r²SCAN-D4": [-36.3, -28.1, -22.3], "ωB97M(2)": [-38.4, -29.8, -23.8], "CCSD(T)": [-37.9, -29.4, -23.5]}}}}, "simulated_growth": {"about": "Simulated every 25 °C. Growth is the metal's atoms a nm² in the last cycle, and counts from 0.15. It's unlimited, as in chemical vapour deposition, if it's over 30 or if a dose of the precursor by itself still deposits over a quarter as much after 200 to 1,900 s of it, on the shared steps, which lack any traps or routes that this cycle's add. That deposit may then still be changing, by tenfold or more. What one reactant deposits otherwise is named at about that share, and etching is a net loss of the metal. Such rates assume an endless supply of gas. Self-limited growth needn't be saturated, since the cycle may clear the residues that stop a reactant by itself. A window is where growth is self-limited, the metal's share of the deposit is within 9 at.% of the film's, the precursor doesn't go on depositing with its residues, and no foreign solid is named. One is named only if it's favoured at the end of every dose (in unlimited growth, of the precursor's), among the elements and the incomplete set of compounds, nearly all binary, that were calculated. The face also has to hold over one atom a nm² of each of its foreign elements, even if only in whole ligands, so a solid may be favoured within a window too. Of several, the one that gains most for each of its atoms is named, though another may be more stable. Wherever growth passed those tests as self-limited, up to five cycles were also run with the precursor's dose 100 times as long, and likewise with that of any co-reactant with Al or Zn. The precursor's part of a deposit is its metal, and that co-reactant's is all the rest. Unless that part was then under 4.5 atoms a nm², or under 7.5 times the usual growth, whole runs followed with the dose 10 and 100 times as long, and one that swings gives its mean. A rise from one length to the next is steep if each usual dose's length adds over 0.15 atoms a nm², and over a quarter of the usual growth. Growth doesn't count as self-limited where that part passes 45 atoms a nm² (80 for the precursor on a metal, with a co-reactant of Si or B, or with one of Al or Zn where the precursor alone deposits under 0.15) with or after a steep rise, even if it then levels off. Where the hundredfold dose gave under 45, but over 13.5 and over 22.5 times the usual growth, a dose 1,000 times as long was run too, which counts only if its own rise is steep. All those runs start from the clean face, which a longer dose can poison sooner, so a rise can be missed. The amounts are given up to 400 °C, and not for the further runs. All four functionals put every checked deposition from a halide, a carbonyl or RuO4 too far uphill, by about half of its enthalpy's mean size, so a lack of growth, or etching, may be false even where they agree.", "doubt": "As the precursor lands, a ligand already lets go of much of its hold on the metal, so its binding includes that, and its first barriers aren't those of the whole molecule. Whether a search finds such a form is partly chance, and can make similar precursors' binding differ by over 2 eV. The precursor's carbon has no sink in the model's main runs, so any that stays shuts the face, and limits the growth by assumption. A lack of deposition by the precursor alone, or a window's upper end, is therefore no sign that it's stable. In the other limit, if its carbon can also become graphite with no barrier, which may be too easy, the precursor alone first goes on depositing at 175 °C in rev-vdW-DF2. Only bare C atoms and chains become graphite, so any other fragments can jam the face, and delay that by over 100 K. Whether rev-vdW-DF2 has a window rests on which adsorbates are assumed to crowd each other.", "rev-vdW-DF2": {"outcomes": {"50 to 275 °C": "no growth of Rh, with solid C favoured", "300 to 325 °C": "self-limited growth, with solid C favoured", "350 to 400 °C": "self-limited growth", "425 to 650 °C": "unlimited growth, with solid C favoured"}, "°C": [100, 150, 200, 250, 300, 350, 400], "Rh in a cycle": [0, 0, 0, 0.0091, 0.49, 1.4, 1.9], "Rh from the precursor alone, with no sink for its carbon": [0, 0, 0, 0, 0.0053, 0.045, 0.34], "Rh from the precursor alone, if its residues can form solids, and its carbon graphite, with no barrier": [0, 0, 1.4, 2.3, 20, 260, 140000], "atoms a nm² in a cycle with longer doses of Rh(CH2CHCH2)3": {"375 °C": {"times as long": [1, 10, 100], "Rh": [1.6, 3.1, 17]}, "400 °C": {"times as long": [1, 10, 100], "Rh": [1.9, 5.5, 41]}}, "C left in broken ligands by its first dose": [12, 12, 12, 12, 12, 12, 12], "at_275_°C_where_the_cycles_give_no_growth": {"left_on_each_nm2": {"N*": 5.5, "CCHC*": 3.6, "C*": 0.28, "CN*": 0.2}, "most_limiting_step": "C* + N* → CN*, in the dose and purge of NH3. Its barrier on the bare face is 1.88 eV. Made ten times faster both ways, it raises the growth a few cycles later from 0.088 to 0.5, the most of 22 tried that pile up no residue. Over the last 20 of 200 more cycles the mean growth is 0.5 with that haste, and 0.088 without."}}, "r²SCAN+rVV10": {"outcomes": {"50 to 300 °C": "no growth of Rh, with solid C favoured", "325 °C": "self-limited growth, with solid C favoured", "350 to 425 °C": "self-limited growth", "450 °C": "growth; the deposit rises steeply with a longer dose of Rh(CH2CHCH2)3, to several layers", "475 to 650 °C": "unlimited growth, with solid C favoured"}, "°C": [100, 150, 200, 250, 300, 350, 400], "Rh in a cycle": [0, 0, 0, 0, 0.076, 1.4, 1.5], "Rh from the precursor alone, with no sink for its carbon": [0, 0, 0, 0, 0, 0.01, 0.074], "Rh from the precursor alone, if its residues can form solids, and its carbon graphite, with no barrier": [0, 0, 1.4, 1.6, 7.0, 75, 140000], "C left in broken ligands by its first dose": [12, 12, 12, 12, 12, 12, 12], "at_300_°C_where_the_cycles_give_no_growth": {"left_on_each_nm2": {"N*": 6.3, "CCHC*": 3.5, "C*": 0.44, "C2*": 0.19}, "most_limiting_step": "C* + N* → CN*, in the dose and purge of NH3. Its barrier on the bare face is 2.05 eV. Made ten times faster both ways, it raises the growth a few cycles later from 0.076 to 0.6, the most of 22 tried that pile up no residue. Over the last 20 of 200 more cycles the mean growth is 0.6 with that haste, and 0.076 without."}}, "optB88-vdW": {"outcomes": {"50 to 250 °C": "no growth of Rh, with solid C favoured", "275 to 650 °C": "unlimited growth, with solid C favoured"}, "°C": [100, 150, 200, 250, 300, 350, 400], "Rh in a cycle": [0, 0, 0, 0.053, 0.98, 4.1, 7.0], "Rh from the precursor alone, with no sink for its carbon": [0, 0, 0, 0.029, 0.4, 2.7, 5.5], "Rh from the precursor alone, if its residues can form solids, and its carbon graphite, with no barrier": [0, 0.0058, 1.4, 3.6, 43, 470, 140000], "C left in broken ligands by its first dose": [12, 12, 12, 12, 12, 12, 12], "at_250_°C_where_the_cycles_give_no_growth": {"left_on_each_nm2": {"N*": 6.5, "CCHC*": 3.9}, "most_limiting_step": "C2H2* → C2H2(g), in the dose and purge of Rh(CH2CHCH2)3. Its barrier on the bare face is 2.71 eV. Made ten times faster both ways, it raises the growth a few cycles later from 0.053 to 0.59, the most of 19 tried that pile up no residue. Over the last 20 of 200 more cycles the mean growth is 0.59 with that haste, and 0.053 without."}}, "RPBE": {"outcomes": {"50 to 525 °C": "no growth of Rh, with solid C favoured", "550 to 650 °C": "unlimited growth, with solid C favoured"}, "°C": [100, 150, 200, 250, 300, 350, 400], "Rh in a cycle": [0, 0, 0, 0, 0.0085, 0.03, 0.055], "Rh from the precursor alone, with no sink for its carbon": [0, 0, 0, 0, 0, 0.011, 0.046], "Rh from the precursor alone, if its residues can form solids, and its carbon graphite, with no barrier": [0, 1.1, 20, 34, 22, 16, 11], "C left in broken ligands by its first dose": [9.2, 7.8, 5.4, 4.3, 4.0, 3.9, 3.8], "at_400_°C_where_the_cycles_give_no_growth": {"left_on_each_nm2": {"C*": 3.4, "C2*": 0.95}, "most_limiting_step": "C2H2* → C2H2(g), in the dose and purge of Rh(CH2CHCH2)3. Its barrier on the bare face is 2.10 eV. Made ten times faster both ways, it raises the growth a few cycles later from 0.055 to 0.25, the most of 18 tried that pile up no residue. Over the last 20 of 200 more cycles the mean growth is 0.25 with that haste, and 0.055 without."}}, "rev-vdW-DF2, if every adsorbate crowds every other": {"50 to 425 °C": "no growth of Rh, with solid C favoured", "450 to 650 °C": "unlimited growth, with solid C favoured"}}, "one_simulated_cycle": {"about": "Cycle 3 of rev-vdW-DF2's simulation at 375 °C, on each nm². Only the largest amounts are given.", "doses": [{"dose": "Rh(CH2CHCH2)3", "gases_given_off_less_taken_up": {"H2(g)": 8.8, "HCN(g)": 2.5, "Rh(CH2CHCH2)3(g)": -1.6, "C2H2(g)": 0.88, "N2(g)": 0.026}, "left_after_its_purge": {"N*": 2.8, "CCHC*": 2.1, "C*": 1.5, "C2*": 1.2}}, {"dose": "NH3", "gases_given_off_less_taken_up": {"H2(g)": 19, "NH3(g)": -15, "HCN(g)": 10, "N2(g)": 1.3}, "left_after_its_purge": {"N*": 5.3, "CN*": 0.081}}]}, "simulated_window_up_to_400_°C": {"rev-vdW-DF2": "350 to 400 °C", "r²SCAN+rVV10": "350 to 400 °C", "optB88-vdW": "none", "RPBE": "none", "agreement": "The functionals disagree on whether there is one.", "rev-vdW-DF2, if every adsorbate crowds every other": "none", "what the precursor's own deposition leaves of each window if its carbon can also become graphite with no barrier": {"rev-vdW-DF2": "none", "r²SCAN+rVV10": "none"}, "caveat": "Within rev-vdW-DF2's window, a long dose of the precursor by itself favours solid C. It might go on decomposing on that solid, which the model can't show, so a real window may end far lower.", "solids_within_a_cycle": "At 375 °C rev-vdW-DF2 favours solid C after Rh(CH2CHCH2)3, by 1.16 eV an atom. The model keeps such atoms on top, for another dose to remove, so a real film may be less pure, or that solid.", "self-limited growth, without the window's other conditions": {"rev-vdW-DF2": "300 to 400 °C", "r²SCAN+rVV10": "325 to 400 °C", "optB88-vdW": "none", "RPBE": "none"}}}